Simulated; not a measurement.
{"formula": "NaBiSi2O6", "space_group": "C2/c", "property": "electric field gradients and quadrupole couplings", "method": {"name": "r²SCAN", "program": "dft", "known_error": "In our tests on 74 crystals, 83 quadrupole couplings of various elements lay typically 10% from the measured ones, and within 25% four times in five, though small ones can be far off."}, "notes": ["The gradients are for atoms at rest. Vzz is the tensor's principal value of largest size. A coupling is the size of eQVzz/h, for the isotope's tabulated quadrupole moment Q (Stone, IAEA, INDC(NDS)-0833, 2021, and for Bi arXiv:2503.19488). A site's number counts its element's sites in the structure's order. The gradients are calculated with harder PAW data than usual, which can change the gradients at elements other than Bi by about a tenth.", "Spin–orbit coupling is left out, which can move the gradients at and beside Bi. In our tests it moved some heavy elements' by next to nothing, and Bi's in Bi₂Se₃ by over half.", "The remaining notes are on the crystal's structure and ground state.", "With spin–orbit coupling a gap in r²SCAN is usually too narrow, so it needn't be nearer the real one than the gap without."], "caution": "Some of these results are doubtful; see the notes after them.", "values": {"sites": {"Na": {"Vzz_1e21_V_per_m2": 1.01, "asymmetry": 0.07, "isotope": "23Na", "quadrupole_coupling_size_MHz": 2.54, "highest_NQR_line_MHz": 1.27}, "Bi": {"Vzz_1e21_V_per_m2": 31.9, "asymmetry": 0.9, "Vzz_axis": "at 52° to its shortest bond (to O)", "isotope": "209Bi", "quadrupole_coupling_size_MHz": 326, "highest_NQR_line_MHz": 50.6}, "Si": {"Vzz_1e21_V_per_m2": -3.46, "asymmetry": 0.46}, "O1": {"Vzz_1e21_V_per_m2": 7.77, "asymmetry": 0.58, "isotope": "17O", "quadrupole_coupling_size_MHz": 4.81, "highest_NQR_line_MHz": 1.36}, "O2": {"Vzz_1e21_V_per_m2": 5.3, "asymmetry": 0.46, "isotope": "17O", "quadrupole_coupling_size_MHz": 3.28, "highest_NQR_line_MHz": 0.949}, "O3": {"Vzz_1e21_V_per_m2": 8.72, "asymmetry": 0.25, "isotope": "17O", "quadrupole_coupling_size_MHz": 5.4, "highest_NQR_line_MHz": 1.6}}}, "structure": {"cell": {"a": 10.293, "b": 9.545, "c": 5.282, "beta": 103.63}, "sites": [["Na", "4e", 0, 0.0895, 0.25], ["Bi", "4e", 0, 0.7136, 0.25], ["Si", "8f", 0.2211, 0.4072, 0.2565], ["O", "8f", 0.1179, 0.1133, 0.67], ["O", "8f", 0.1351, 0.2693, 0.1655], ["O", "8f", 0.1792, 0.4772, 0.5136]], "relaxed_in": "r²SCAN", "starting_structure": "a calculated one from the Alexandria database"}, "ground_state": {"method": "r²SCAN", "program": "dft", "energy_above_hull_meV_per_atom": 20, "magnetic_order": "none"}, "notes_on_the_results": {"notes": ["By Löwdin's projections, Bi's p orbital along the axis of Vzz holds 0.45 electrons, and the two across it 0.54 each on average. These counts move charge from anions to cations, so they compare only between sites with like neighbours, and to about 0.03 electron. In our tests an imbalance of under 0.2 electron followed the gradient poorly.", "Where the asymmetry is near 1, Vzz's sign and axis say little.", "The remaining notes are on the crystal's structure and ground state.", "Without spin–orbit coupling, a wide gap in r²SCAN of an oxide of Bi is typically within about 10% of the measured edge of absorption."]}, "run_times": {"this_property": ["r²SCAN single point with electric field gradients (20 atoms, 144 k-points, 800 eV cutoff): 16 s on 16 vCPUs (Intel Xeon).", "r²SCAN single point (20 atoms, 144 k-points): 10 s on 16 vCPUs (Intel Xeon).", "Together these used 6.9 vCPU-minutes."]}}